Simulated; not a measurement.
{"formula": "CsPbNpO6", "space_group": "Imma", "property": "Bader charges", "method": {"name": "r²SCAN, with Bader's analysis of the density", "program": "our DFT code", "known_error": "In our tests on over 100 crystals, our DFT code's and VASP's mean charges of an element differed by 0.01 e in the median, and by about 0.3 e at most, in perchlorates, where our DFT code's match a calculation with all the electrons."}, "notes": ["A Bader charge is not an oxidation state: in a salt it's usually smaller, and in an alloy it also counts how the atoms share the space.", "Our own script averages the atoms' charges, and gives any maximum of the density on a bond between two like atoms of a non-metal or metalloid to those atoms.", "The values leave out spin–orbit coupling.", "The remaining notes are on the crystal's structure and ground state.", "The ground state's two gaps alone don't show whether spin–orbit coupling has inverted the bands.", "Where empty 5f levels set the gap, that in r²SCAN can be far narrower than a hybrid functional's, and we haven't tested it against measurement.", "With spin–orbit coupling a gap in r²SCAN is usually too narrow, unless the bands are inverted, so it needn't be nearer the real one than the gap without."], "structure": {"cell": {"a": 7.471, "b": 8.057, "c": 11.13}, "sites": [["Cs", "4e", 0, 0.25, 0.6129], ["Pb", "4c", 0.25, 0.25, 0.25], ["Np", "4a", 0, 0, 0], ["O", "4e", 0, 0.25, 0.3315], ["O", "4e", 0, 0.25, 0.9455], ["O", "16j", 0.185, 0.0512, 0.1184]], "relaxed_in": "r²SCAN", "starting_structure": "a calculated one from the Alexandria database"}, "values": {"mean_charges_e": {"Cs": 0.92, "Pb": 2.19, "Np": 2.96, "O": -1.01}, "mean_basin_volumes_Å3": {"Cs": 40.7, "Pb": 14.2, "Np": 13.2, "O": 16.5}}, "ground_state": {"method": "r²SCAN", "program": "our DFT code", "energy_above_hull_meV_per_atom": 72, "magnetic_order": "none"}, "run_times": {"this_property": ["Our DFT code, r²SCAN single point with Bader charges (18 atoms, 5×5×5 k-mesh): 72 s on 4 vCPUs (Intel Xeon)."]}}